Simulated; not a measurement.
{"formula": "FeSO4", "space_group": "Pnma", "property": "altermagnetism and spin splitting", "method": {"name": "r²SCAN+U (U = 2.5 eV on Fe)", "program": "dft", "known_error": "Its classing of a given order agreed with a second analysis for all 137 antiferromagnets in our tests, and r²SCAN overstated the largest splitting by 40% in the one metal that we set against photoemission (Yang et al., arXiv:2405.12575)."}, "notes": ["These values belong to the calculated collinear order, which may well not be the real one, and another order would have others.", "In the calculated order, spins are opposed in all of the Fe–Fe pairs at 3.40 Å and in none at 4.81 Å. The real crystal's pattern can be another.", "A mean splitting is over a k-mesh with points where symmetry allows no splitting, which in our tests made it typically 5% too low, and can hide most of a small one.", "The remaining notes are on the crystal's structure and ground state.", "In our tests on oxides, the gap in r²SCAN with a U missed measured ones by 0.5 eV on average, and was about as often too wide as too narrow.", "r²SCAN+U can choose the wrong magnetic order, or give one to a crystal that really has none."], "values": {"is_altermagnet": true, "largest_spin_moment_within_a_sphere_μB": 3.44, "wave_type": "d", "mean_splitting_in_the_top_1_eV_of_filled_states_eV": 0.002, "mean_splitting_in_the_bottom_1_eV_of_empty_states_eV": 0.003, "largest_splitting_in_those_filled_states_eV": 0.009, "is_clearly_below_other_sorts_of_order": false, "best_other_order_less_best_altermagnet_meV_per_magnetic_atom": null}, "measured": ["Measured on FeSO4 (CrVO4 type, Cmcm): ordered moment 4.1 μB (for Fe).", "Measured on FeSO4 (orthorhombic, Cmcm): ordered moment 4.1 μB (for Fe, 4.2 K)."], "structure": {"cell": {"a": 8.752, "b": 6.8, "c": 4.808}, "sites": [["Fe", "4a", 0, 0, 0], ["S", "4c", 0.1777, 0.25, 0.4769], ["O", "4c", 0.1217, 0.25, 0.7682], ["O", "4c", 0.3488, 0.25, 0.4685], ["O", "8d", 0.1255, 0.0701, 0.3377]], "relaxed_in": "r²SCAN+U (U = 2.5 eV on Fe)", "starting_structure": "a measured one from the Crystallography Open Database"}, "ground_state": {"method": "r²SCAN+U", "program": "dft", "energy_above_hull_meV_per_atom": 0, "magnetic_order": "antiferromagnetic"}, "notes_on_the_results": {"notes": ["It is an altermagnet, of d-wave type. No translation or inversion takes one spin's atoms to the other's, but a twofold screw rotation does. So the two spins' bands are split, with a sign that changes across two surfaces through Γ. Of the orders that were searched, the best that isn't an altermagnet came out no higher than it. That compares the best order of each sort on the structure and k-points of the search's rougher runs, and so leaves out what each gains by relaxing. Some planes of its magnetic atoms lie 4.4 Å apart, and with the spins reversed in every other period across those it would be no altermagnet. With no atom moved, that order lies 1.5 meV per Fe higher.", "The splittings leave out spin–orbit coupling, and are between each band and the same band of the other spin at its k-point. The largest splitting found in the top 1 eV of the filled states is 0.009 eV, between −0.05 and −0.04 eV from the valence top, at a point near k = (0.25, 0.2, 0). Bands are paired in order of energy, which understates a splitting where they cross. Here k is in the reciprocal axes of the conventional cell."]}, "run_times": {"this_property": ["r²SCAN+U single point (24 atoms, 36 k-points, spin-polarised): 24 s on 4 vCPUs (AMD EPYC).", "r²SCAN+U single point (48 atoms, 18 k-points, spin-polarised): 18 s on 16 vCPUs (AMD EPYC).", "Together these used 6.4 vCPU-minutes."]}}